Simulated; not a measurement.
{"material": "amorphous SiO₂/largely crystalline HfO₂ with an oxide layer of 50% Mo and 50% Yb", "family": "dipole layers between amorphous silica and largely crystalline hafnia", "design": {"dopant": "Yb", "codopant": "Mo", "share": 50}, "added_cations_1e14_per_cm2": {"Mo": 3.63, "Yb": 3.63}, "method": "Learned potentials made this structure. NEP89 quenched the two films, and PET-MAD relaxed them, and then, with every mass set to 25 u, melted the middle of the stack at 5000 K, held it at 3200 K for 4.5 ps, cooled it to 1400 K in 9 ps and then to 100 K, and relaxed it. r²SCAN in VASP at 420 eV (PAW, Γ point, dipole correction) then relaxed it for up to 12 steps, towards 0.12 eV/Å. Atoms tagged 0 stayed where the potentials put them, and those tagged 2 moved as one body. A threshold shift is the vacuum step of a blank, which is the same stack with a layer of HfO₂, less this stack's. The learned potential is poor for open 4f shells, so it melted Lu in place of Yb, and only the DFT relaxation tells the two apart. There Yb is trivalent, with its 4f electrons held in the core, so their levels are left out of the gap. Our DFT code has no PAW file of Eu, Gd or Yb with 4f in the core, so VASP calculated these cells. The undoped ones are our DFT code's.", "check_against_measurements": "This method missed its check: for six elements, differences between mean shifts were 0.32 V off, where 0.25 was allowed and predicting no change gives 0.44. That supports a large change's direction, and not its size. The other quantities are unchecked. No measured shift was compared for Mo. No measured shift was compared for Yb.", "limits": "There is no silicon channel, gate metal or fixed charge, and the layer was put at the interface by hand. The potentials have no explicit long-range electrostatics. PET-MAD's energies favour large dipoles more than r²SCAN's do, so it probably exaggerates differences between layers. The slab's free faces can set its gap. The melt's height is fixed by an assumed volume for each oxide, which the added thickness mostly repeats.", "note": "This is one small glass. Its step scatters from glass to glass by 0.6 to 1.2 V, depending on the layer, so only the mean of many is a prediction. A state's shares are of its weight inside VASP's PAW spheres, and another division would give other shares.", "zero_of_the_shifts": "The blank only adds HfO₂ to HfO₂, which should shift nothing, yet its vacuum step lies 0.26 ± 0.05 V from that of the stack with no layer, for an unknown cause. So the zero of these shifts is unsure by about that much, and those from the blank were mostly more negative than the measured ones. This layer's mean shift is negative from the blank and positive from the stack with no layer, so the calculation doesn't show which way it moves a threshold.", "threshold_shift_of_all_cells_V": {"mean": -0.118, "standard_error": 0.078, "cells": 128, "mean_from_the_stack_with_no_layer": 0.147}, "r2SCAN": {"vacuum_step_hafnia_less_silica_eV": -0.852, "slab_gap_eV": 2.427, "highest_filled_state_shares": {"Si": 0.0, "O": 0.94, "Hf": 0.06, "Yb": 0.0, "Mo": 0.0}, "lowest_empty_state_shares": {"Si": 0.01, "O": 0.25, "Hf": 0.0, "Yb": 0.01, "Mo": 0.73}, "threshold_shift_V": -1.123, "largest_force_left_eV_per_angstrom": 0.569, "dopants": {"Mo": {"effective_coordination_number": 4.23, "oxygen_bond_angstrom": 1.813, "share_of_its_oxygens_on_Si": 0.39, "share_of_its_oxygens_on_Hf": 0.22}, "Yb": {"effective_coordination_number": 4.97, "oxygen_bond_angstrom": 2.192, "share_of_its_oxygens_on_Si": 0.19, "share_of_its_oxygens_on_Hf": 0.56}}, "Si_O_Si_bridges": 42, "oxygens_on_one_Si": 12, "O_O_bonds": 0}, "structure_from_the_learned_potentials": {"cell_angstrom": [10.5, 10.5, 30.0], "elements": "Si Si O O O Si O Si Si O O Si O O Si O O O O O O Si O O Si Si Si Si O O O Si O O O O Si O Si O O O O O Si O O O Si O O Si O Si O O Si O O O Si O Si O O O O O Si O Si O O O O Hf O Hf O Hf O O Hf O Hf Hf O O Hf O O O Hf O Hf O Hf O O O Hf O Hf O Hf Hf O Hf O O O O O O O O O O O O Hf O O O O Hf Hf O O Hf O O O Hf Hf Hf O Hf O O Hf O O O O O O O Yb O O O Mo O Yb O Mo Yb O O O O O O Mo Yb O O O Mo", "tags": "01101100010001111011011010111101100111011111110010010011101000001100010021211111222212222112121221111122111221211121212122121212122221222111221111111111111111111111111111", "positions_angstrom": [[5.265, 9.789, 6.235], [7.576, 5.79, 9.299], [10.346, 9.332, 14.4], [4.364, 3.748, 6.64], [8.641, 5.252, 10.422], [1.915, 5.811, 12.027], [2.082, 4.79, 7.29], [4.171, 7.804, 8.248], [0.012, 1.104, 6.962], [3.04, 9.699, 11.985], [4.382, 6.175, 7.967], [0.307, 8.926, 5.97], [2.952, 1.602, 7.445], [0.645, 9.659, 10.817], [9.551, 9.422, 10.784], [5.819, 5.45, 16.022], [5.406, 5.906, 11.944], [5.263, 8.869, 7.612], [10.397, 3.422, 11.22], [5.001, 9.477, 14.172], [6.665, 4.502, 8.76], [3.724, 8.33, 11.392], [1.806, 2.937, 9.162], [0.81, 10.486, 6.073], [7.849, 1.226, 11.257], [8.231, 9.89, 6.207], [0.49, 9.773, 15.856], [6.357, 7.164, 11.68], [3.013, 4.655, 11.684], [1.186, 1.276, 12.176], [0.596, 0.721, 8.46], [4.509, 5.346, 15.02], [8.957, 1.646, 12.372], [3.448, 6.298, 5.599], [4.139, 8.991, 5.309], [7.53, 7.249, 12.774], [1.863, 0.082, 11.311], [7.411, 2.41, 10.255], [2.056, 1.378, 8.778], [2.761, 7.19, 12.028], [9.334, 8.186, 9.788], [8.581, 0.139, 10.302], [6.754, 6.951, 10.104], [4.648, 4.389, 13.712], [10.174, 4.751, 10.339], [4.308, 1.702, 14.015], [1.498, 8.148, 5.179], [10.365, 4.466, 8.766], [10.441, 2.308, 12.376], [6.758, 9.815, 5.548], [2.825, 8.132, 7.39], [6.138, 3.231, 9.678], [8.307, 6.558, 8.059], [2.994, 7.885, 5.782], [3.789, 8.122, 9.78], [2.697, 0.634, 10.024], [4.577, 4.567, 12.074], [8.932, 0.849, 6.598], [9.694, 6.681, 14.414], [9.318, 9.075, 5.281], [3.603, 5.219, 6.86], [0.397, 2.699, 6.851], [4.455, 2.186, 7.246], [5.073, 0.924, 6.409], [5.251, 3.521, 11.033], [0.747, 5.844, 10.892], [5.297, 2.321, 8.645], [10.45, 8.149, 7.388], [1.056, 3.74, 7.96], [5.294, 8.394, 11.799], [9.045, 8.014, 8.218], [8.076, 9.159, 7.64], [2.119, 5.682, 24.761], [0.479, 3.956, 19.187], [9.114, 5.682, 24.758], [0.274, 0.095, 20.603], [8.987, 6.217, 17.215], [3.746, 5.759, 20.767], [9.442, 1.219, 19.591], [7.574, 0.577, 20.578], [9.107, 2.873, 24.817], [2.113, 0.432, 24.767], [0.365, 1.724, 24.395], [0.369, 0.47, 22.812], [4.216, 6.285, 17.44], [9.121, 9.561, 23.298], [9.119, 0.433, 24.769], [0.364, 3.196, 23.009], [3.866, 6.972, 24.394], [5.386, 8.029, 17.273], [4.225, 7.13, 19.392], [5.616, 8.122, 24.821], [7.51, 5.817, 20.635], [5.612, 0.431, 24.754], [2.191, 8.208, 19.299], [7.374, 0.465, 22.811], [2.117, 4.309, 23.29], [6.894, 5.024, 18.819], [6.736, 0.037, 18.812], [2.22, 4.394, 21.12], [5.708, 3.423, 19.352], [2.095, 2.345, 17.562], [9.112, 4.307, 23.292], [7.352, 5.718, 22.811], [0.322, 5.548, 20.475], [3.927, 8.98, 15.977], [6.903, 1.06, 14.798], [5.609, 4.312, 23.294], [2.119, 2.874, 24.818], [2.053, 6.898, 20.841], [2.116, 8.124, 24.819], [8.56, 4.458, 14.664], [2.16, 9.6, 21.158], [5.628, 10.06, 21.073], [7.371, 8.442, 23.009], [4.023, 6.907, 15.146], [5.612, 5.68, 24.772], [9.034, 9.778, 21.245], [3.854, 0.463, 22.806], [0.78, 6.696, 18.739], [5.617, 9.553, 23.29], [5.609, 2.872, 24.818], [10.471, 8.467, 16.757], [3.867, 8.438, 23.001], [7.01, 2.414, 20.343], [3.861, 1.722, 24.387], [2.312, 3.139, 19.364], [3.863, 3.186, 22.993], [3.53, 4.577, 16.099], [7.366, 6.971, 24.395], [0.369, 8.442, 22.999], [0.371, 5.719, 22.806], [7.359, 3.192, 22.999], [3.715, 0.407, 20.676], [0.369, 6.976, 24.389], [2.118, 9.56, 23.292], [3.87, 5.715, 22.81], [5.788, 8.729, 19.154], [9.031, 9.167, 12.272], [3.823, 9.648, 19.127], [7.362, 1.726, 24.39], [9.121, 8.122, 24.821], [4.173, 2.207, 19.925], [5.569, 4.709, 21.099], [7.81, 8.758, 15.041], [3.816, 4.674, 18.921], [1.794, 1.47, 20.332], [10.362, 0.598, 16.478], [3.722, 2.305, 16.264], [9.116, 4.609, 21.218], [2.118, 9.8, 15.716], [6.492, 0.714, 12.08], [10.293, 4.731, 14.545], [2.819, 7.703, 17.335], [10.21, 2.218, 17.795], [8.122, 8.468, 18.393], [8.898, 8.194, 13.881], [7.617, 4.639, 16.746], [0.187, 3.043, 13.795], [0.479, 9.243, 19.172], [6.543, 7.509, 20.482], [9.212, 6.782, 19.985], [8.263, 2.679, 17.176], [5.526, 2.765, 17.408], [9.607, 7.584, 18.12], [6.803, 1.098, 16.991], [4.721, 0.31, 16.432], [1.235, 5.475, 13.459], [0.312, 4.429, 16.131], [5.612, 0.573, 13.738]]}, "structure_after_r2SCAN": {"cell_angstrom": [10.5, 10.5, 30.0], "elements": "Si Si O O O Si O Si Si O O Si O O Si O O O O O O Si O O Si Si Si Si O O O Si O O O O Si O Si O O O O O Si O O O Si O O Si O Si O O Si O O O Si O Si O O O O O Si O Si O O O O Hf O Hf O Hf O O Hf O Hf Hf O O Hf O O O Hf O Hf O Hf O O O Hf O Hf O Hf Hf O Hf O O O O O O O O O O O O Hf O O O O Hf Hf O O Hf O O O Hf Hf Hf O Hf O O Hf O O O O O O O Yb O O O Mo O Yb O Mo Yb O O O O O O Mo Yb O O O Mo", "tags": "01101100010001111011011010111101100111011111110010010011101000001100010021211111222212222112121221111122111221211121212122121212122221222111221111111111111111111111111111", "positions_angstrom": [[5.265, 9.789, 6.235], [7.595, 5.769, 9.31], [10.687, 8.529, 14.513], [4.364, 3.748, 6.64], [8.677, 5.246, 10.427], [1.963, 5.747, 12.056], [2.082, 4.79, 7.29], [4.171, 7.804, 8.248], [0.012, 1.104, 6.962], [3.095, 9.66, 11.971], [4.382, 6.175, 7.967], [0.307, 8.926, 5.97], [2.952, 1.602, 7.445], [0.763, 9.467, 10.738], [9.661, 9.282, 10.871], [6.216, 4.543, 16.072], [5.408, 5.836, 12.159], [5.263, 8.869, 7.612], [10.382, 3.361, 11.181], [5.279, 8.896, 14.277], [6.665, 4.502, 8.76], [3.735, 8.275, 11.379], [1.812, 2.937, 9.165], [0.81, 10.486, 6.073], [7.891, 1.147, 11.327], [8.231, 9.89, 6.207], [0.88, 8.711, 16.008], [6.337, 7.075, 11.752], [3.07, 4.559, 11.887], [1.136, 1.144, 12.046], [0.596, 0.721, 8.46], [4.909, 4.552, 15.068], [8.963, 1.673, 12.447], [3.448, 6.298, 5.599], [4.139, 8.991, 5.309], [7.516, 7.271, 12.814], [1.902, -0.018, 11.242], [7.409, 2.29, 10.271], [2.056, 1.378, 8.778], [2.801, 7.126, 11.999], [9.307, 8.134, 9.802], [8.73, 0.054, 10.472], [6.711, 6.835, 10.175], [4.969, 3.847, 13.615], [10.205, 4.718, 10.344], [4.31, 1.001, 14.161], [1.498, 8.148, 5.179], [10.365, 4.466, 8.766], [10.487, 2.25, 12.336], [6.758, 9.815, 5.548], [2.825, 8.132, 7.39], [6.194, 3.189, 9.656], [8.307, 6.558, 8.059], [2.994, 7.885, 5.782], [3.792, 8.115, 9.77], [2.73, 0.591, 9.98], [4.665, 4.428, 12.131], [8.932, 0.849, 6.598], [9.372, 6.239, 14.475], [9.318, 9.075, 5.281], [3.603, 5.219, 6.86], [0.397, 2.699, 6.851], [4.455, 2.186, 7.246], [5.073, 0.924, 6.409], [5.282, 3.546, 10.944], [0.855, 5.746, 10.857], [5.297, 2.321, 8.645], [10.45, 8.149, 7.388], [1.056, 3.74, 7.96], [5.303, 8.341, 11.791], [9.045, 8.014, 8.218], [8.076, 9.159, 7.64], [2.581, 4.594, 24.801], [0.926, 2.895, 19.283], [9.577, 4.594, 24.798], [0.723, -0.989, 20.674], [9.309, 5.103, 17.429], [4.213, 4.689, 20.818], [9.876, 0.165, 19.72], [8.036, -0.497, 20.614], [9.57, 1.784, 24.857], [2.576, -0.657, 24.807], [0.828, 0.635, 24.435], [0.832, -0.618, 22.851], [4.621, 5.322, 17.528], [9.584, 8.473, 23.338], [9.582, -0.655, 24.809], [0.827, 2.108, 23.049], [4.329, 5.883, 24.433], [5.79, 7.059, 17.369], [4.66, 6.081, 19.465], [6.078, 7.033, 24.86], [7.965, 4.739, 20.717], [6.074, -0.657, 24.794], [2.616, 7.146, 19.397], [7.837, -0.624, 22.851], [2.58, 3.221, 23.33], [7.359, 3.919, 18.938], [7.196, -1.008, 18.838], [2.69, 3.313, 21.186], [6.151, 2.343, 19.446], [2.509, 1.408, 17.626], [9.574, 3.219, 23.331], [7.815, 4.63, 22.851], [0.766, 4.474, 20.561], [4.34, 8.077, 16.133], [6.88, 0.619, 14.816], [6.072, 3.223, 23.334], [2.581, 1.786, 24.858], [2.511, 5.799, 20.9], [2.579, 7.036, 24.859], [8.912, 3.8, 14.974], [2.61, 8.516, 21.215], [6.083, 8.961, 21.107], [7.833, 7.354, 23.048], [4.457, 6.111, 15.226], [6.074, 4.591, 24.812], [9.491, 8.702, 21.302], [4.317, -0.626, 22.846], [1.183, 5.638, 18.831], [6.08, 8.465, 23.33], [6.072, 1.784, 24.858], [10.799, 7.371, 16.803], [4.33, 7.35, 23.04], [7.436, 1.322, 20.43], [4.324, 0.634, 24.427], [2.762, 2.078, 19.463], [4.326, 2.098, 23.032], [3.946, 3.704, 16.106], [7.828, 5.883, 24.435], [0.832, 7.354, 23.038], [0.833, 4.631, 22.846], [7.822, 2.104, 23.039], [4.156, -0.671, 20.718], [0.832, 5.887, 24.429], [2.581, 8.472, 23.332], [4.333, 4.627, 22.849], [6.254, 7.677, 19.26], [9.33, 8.945, 12.406], [4.259, 8.578, 19.2], [7.824, 0.637, 24.429], [9.584, 7.034, 24.861], [4.61, 1.111, 19.932], [6.006, 3.604, 21.168], [8.081, 8.691, 15.233], [4.263, 3.611, 18.984], [2.244, 0.376, 20.367], [10.799, -0.493, 16.713], [4.187, 1.43, 16.415], [9.581, 3.518, 21.278], [2.493, 8.717, 15.809], [6.578, 0.496, 12.085], [10.501, 4.512, 14.612], [3.225, 6.708, 17.445], [10.622, 1.147, 17.953], [8.505, 7.371, 18.562], [8.99, 7.917, 13.976], [7.892, 3.486, 16.848], [0.512, 2.95, 13.688], [0.914, 8.17, 19.244], [6.922, 6.373, 20.567], [9.654, 5.719, 20.125], [8.742, 1.568, 17.162], [6.095, 1.836, 17.455], [9.997, 6.483, 18.241], [7.279, -0.027, 16.927], [5.088, -0.607, 16.65], [1.16, 5.555, 13.438], [0.921, 4.355, 16.016], [5.689, 0.018, 13.708]]}, "run_times": ["melt and quench of 2 cells with the learned potential PET-MAD, 64 runs (170 atoms): 2,215 to 4,688 s each on 4 vCPUs (AMD EPYC, Intel Xeon).", "r²SCAN relaxation in VASP, 128 runs (170 atoms): 1,305 to 7,396 s each on 16 vCPUs (AMD EPYC, Intel Xeon).", "HSE06 single point in VASP, 4 runs (170 atoms): 1,923 to 3,424 s each on 16 vCPUs (AMD EPYC, Intel Xeon)."]}